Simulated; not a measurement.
{"material": "amorphous La₆₄Hf₃₀Zr₆ oxide", "family": "amorphous high-κ oxides", "design": {"base": "La", "second": "Hf", "second_percent": 30, "third": "Zr", "third_percent": 6, "fourth": null, "fourth_percent": 0, "nitrogen": 0}, "nominal_atomic_percent": {"Hf": 11.19, "La": 23.88, "O": 62.69, "Zr": 2.24}, "method": "One cell of this glass, which learned potentials quenched from the melt and DFT then relaxed. One cell's values scatter about the glass's. Springs kept the hot anions from pairing. So fast a quench leaves more disorder than a real glass has, and the composition may really crystallise or unmix. VASP then calculated the cells in r²SCAN+rVV10 at one k-point, without spin. A learned potential proposes how the ions follow a strain or a field, and directions in which it slides are pinned. That can leave one cell's modulus a fifth too high. The moduli are Voigt's averages, an upper bound. Neighbours are counted within 1.32 times the cation's usual distance to its three nearest anions, and their means are over the cations. The mean bond length averages each kind of bond's median. The formation energy is from the elements' crystals and molecules, with no correction. The electrons' responses are plain r²SCAN's. The spectrum is of independent electrons on a finer mesh, with the empty bands raised by HSE06's shift. Tauc's line is fitted where α is 30,000 to 200,000 per cm, and no gap is given where it ends well below the cells' lowest transitions. The index is at 633 nm, from ε∞ in a finite field, with that spectrum's dispersion.", "check_against_measurements": {"summary": "Against measurements on dense films and bulk glasses of oxides and oxynitrides, this method's mean error, and its root-mean-square error in a change, were: density 1% low and 5% (45 cases); Young's modulus 18% low and 21% (29 cases); index 1% high and 3% (34 cases); dielectric constant κ 3% low and 37% (76 cases); Tauc gap 13% low and 23% (31 cases, and 1 with no value). Over amorphous materials of all sorts, they were 1% high and 2% for 50 bond lengths, and 1% high and 13% for 53 coordination numbers. No formation energy or thermal conductivity was compared.", "properties": {"density": {"bar": "met", "least_change_taken_as_resolved": "12%"}, "Young's modulus": {"bar": "missed, with an error in a change of 21% (23% among films), against a bar of 11% and 64% for predicting no change", "least_change_taken_as_resolved": "26%"}, "refractive index": {"bar": "missed, with an error in a change of 4.1% among films, against a bar of 3.5% and 19% for predicting no change", "least_change_taken_as_resolved": "7%"}, "dielectric constant κ": {"bar": "missed, with an error in a change of 37% (45% among films), against a bar of 15% and 90% for predicting no change", "least_change_taken_as_resolved": "57%"}, "Tauc gap": {"bar": "missed, with an error in a change of 23%, against a bar of 9% and 39% for predicting no change", "least_change_taken_as_resolved": "26%"}, "mean bond length": {"bar": "missed, with an error in a change of 2.7% among films, against a bar of 2% and 22% for predicting no change", "least_change_taken_as_resolved": "4%"}, "mean coordination number": {"bar": "missed, with an error in a change of 13% (15% among films), against a bar of 10% and 69% for predicting no change", "least_change_taken_as_resolved": "17%"}}}, "known_limit": "In the comparison with measurements, five of nine films with much La or Zr had a calculated κ of 1.6 to 1.8 times the measured one, though two of LaLuO₃ had a third too little. So a rise in κ that comes from adding either may not be real.", "atoms_in_the_cell": {"Hf": 11, "La": 24, "O": 62, "Zr": 2}, "density_g_per_cm3": 7.079, "youngs_modulus_gpa": 93.274, "mean_coordination": 6.595, "mean_bond_length_angstrom": 2.357, "formation_energy_ev_per_atom": -3.761, "static_dielectric_constant": 24.516, "refractive_index": 2.074, "tauc_gap_ev": 5.365, "bulk_modulus_gpa": 92.264, "shear_modulus_gpa": 35.026, "electronic_dielectric_constant": 4.175, "hse06_gap_between_levels_at_gamma_ev": 5.18, "failures": [], "structure_from_the_learned_potential": {"cubic_cell_side_angstrom": 11.534, "positions_angstrom": {"Hf": [[7.897, 4.698, 9.932], [4.334, 10.456, 8.209], [5.365, 11.113, 1.957], [9.975, 11.36, 9.923], [4.429, 3.794, 6.386], [0.705, 11.168, 3.369], [10.511, 2.352, 7.988], [10.907, 8.491, 5.067], [1.094, 2.47, 5.024], [11.425, 8.665, 1.439], [9.516, 3.499, 4.452]], "La": [[2.844, 2.311, 1.581], [2.468, 7.556, 9.822], [10.68, 2.158, 1.561], [8.421, 6.354, 6.505], [10.052, 7.996, 9.993], [2.324, 2.291, 8.581], [7.158, 1.929, 7.272], [5.451, 1.785, 10.379], [6.703, 2.733, 1.908], [9.079, 6.312, 1.95], [7.782, 9.759, 7.813], [9.109, 0.098, 4.644], [0.851, 10.71, 7.277], [0.924, 5.672, 6.885], [5.535, 6.527, 8.121], [8.496, 10.567, 1.148], [1.801, 10.997, 11.148], [6.597, 9.154, 4.503], [6.555, 8.191, 10.933], [3.56, 8.406, 1.882], [1.059, 5.431, 2.812], [11.527, 4.829, 10.563], [3.294, 7.826, 5.529], [4.294, 0.394, 5.09]], "O": [[1.862, 6.271, 4.79], [9.523, 0.883, 0.056], [7.949, 4.664, 4.765], [10.575, 6.851, 6.188], [1.977, 3.35, 3.441], [11.28, 10.588, 5.119], [0.37, 6.711, 9.178], [0.456, 1.534, 6.782], [10.825, 7.625, 3.25], [6.652, 7.845, 6.527], [11.02, 10.012, 11.242], [9.31, 8.342, 0.883], [4.352, 7.502, 11.399], [9.043, 9.162, 5.537], [1.14, 8.639, 6.185], [3.116, 1.428, 10.602], [3.204, 6.685, 7.6], [9.024, 0.963, 8.504], [7.281, 11.443, 6.13], [5.439, 8.87, 8.994], [10.233, 4.38, 2.73], [11.322, 4.038, 5.334], [2.854, 5.252, 10.434], [0.528, 3.746, 8.445], [3.134, 0.412, 7.363], [5.167, 5.499, 5.734], [1.068, 0.67, 1.624], [4.827, 1.396, 2.801], [6.137, 5.806, 10.431], [9.194, 5.737, 11.074], [4.533, 10.156, 3.59], [2.567, 9.884, 9.085], [4.555, 9.826, 6.37], [2.508, 3.42, 6.289], [1.366, 9.354, 2.874], [6.202, 9.29, 1.357], [1.689, 8.692, 0.325], [2.083, 0.672, 4.482], [4.681, 3.239, 8.243], [6.489, 5.121, 2.115], [5.831, 0.209, 8.613], [9.575, 3.735, 9.158], [0.095, 0.946, 9.327], [8.154, 7.424, 8.808], [8.615, 2.149, 3.229], [0.819, 3.526, 0.757], [7.27, 3.187, 10.992], [10.432, 10.537, 2.544], [6.471, 0.689, 0.649], [7.704, 7.149, 3.854], [9.268, 2.381, 6.238], [7.302, 11.008, 3.174], [3.735, 10.733, 0.9], [4.685, 3.383, 0.587], [8.298, 10.035, 10.208], [10.37, 9.902, 8.427], [11.103, 1.607, 3.908], [11.483, 6.695, 0.869], [3.219, 5.891, 1.783], [4.961, 7.437, 3.754], [7.222, 4.752, 7.978], [5.503, 2.422, 5.574]], "Zr": [[6.209, 5.883, 3.905], [4.317, 5.377, 0.189]]}}, "structure_relaxed_by_dft": {"cubic_cell_side_angstrom": 11.493, "positions_angstrom": {"Hf": [[7.848, 4.85, 9.518], [4.349, 10.379, 8.269], [5.558, 11.334, 2.12], [10.063, 11.344, 9.752], [4.594, 3.934, 6.634], [0.739, 11.136, 3.469], [10.401, 2.715, 7.44], [10.749, 8.38, 5.082], [1.25, 2.459, 5.098], [11.442, 8.682, 1.502], [9.618, 3.322, 4.243]], "La": [[2.961, 2.235, 1.635], [2.441, 7.458, 9.988], [10.811, 2.09, 1.52], [8.061, 5.944, 6.089], [9.996, 7.927, 9.995], [2.25, 2.257, 8.596], [7.168, 1.98, 7.496], [5.402, 1.75, 10.452], [6.716, 2.944, 2.285], [8.936, 6.199, 2.065], [7.766, 9.657, 7.776], [9.063, 0.053, 4.701], [0.886, 10.615, 7.31], [0.694, 5.755, 6.956], [5.394, 6.786, 8.168], [8.562, 10.618, 1.078], [1.817, 11.004, 11.117], [6.545, 9.108, 4.564], [6.656, 8.112, 11.074], [3.679, 8.803, 1.852], [1.226, 5.427, 2.715], [0.099, 4.834, 10.699], [3.083, 7.739, 5.549], [4.393, 0.497, 5.305]], "O": [[1.61, 6.187, 4.79], [9.711, 0.884, 11.429], [7.981, 4.42, 4.133], [10.235, 6.71, 6.078], [1.922, 3.355, 3.452], [11.26, 10.472, 5.154], [0.361, 6.691, 9.211], [0.47, 1.511, 6.827], [10.69, 7.616, 3.209], [6.731, 7.785, 6.602], [10.94, 9.827, 11.283], [8.907, 8.155, 0.787], [4.407, 7.474, 11.489], [8.942, 9.17, 5.413], [0.944, 8.397, 6.323], [3.009, 1.518, 10.664], [3.107, 6.536, 7.614], [9.395, 1.194, 8.384], [7.175, 11.273, 6.175], [5.612, 8.94, 9.093], [10.475, 4.39, 2.724], [11.152, 3.785, 5.668], [2.813, 5.284, 10.79], [0.303, 3.73, 8.566], [3.113, 0.321, 7.432], [4.912, 5.482, 5.293], [1.16, 0.619, 1.701], [4.97, 1.616, 3.043], [6.072, 5.694, 10.316], [9.188, 5.138, 10.991], [4.636, 10.391, 3.682], [2.666, 9.713, 9.179], [4.48, 9.61, 6.466], [2.647, 3.37, 6.318], [1.43, 9.295, 2.989], [6.102, 9.48, 1.307], [1.774, 8.704, 0.457], [2.15, 0.666, 4.572], [4.476, 3.048, 8.433], [6.466, 5.387, 1.702], [5.813, 0.22, 8.627], [9.062, 4.24, 7.927], [0.496, 0.376, 9.389], [8.051, 7.0, 8.995], [8.791, 2.018, 2.932], [1.0, 3.503, 0.804], [7.215, 2.979, 9.716], [10.487, 10.463, 2.504], [6.704, 0.998, 0.887], [7.287, 7.004, 3.8], [9.014, 2.212, 5.898], [7.382, 10.927, 3.192], [3.866, 11.141, 1.036], [4.866, 3.343, 0.671], [8.336, 10.072, 10.142], [10.283, 9.778, 8.344], [11.154, 1.579, 3.944], [11.393, 6.766, 0.752], [3.775, 5.721, 2.192], [4.653, 7.777, 3.747], [6.417, 4.789, 7.523], [5.559, 2.5, 5.792]], "Zr": [[5.502, 6.028, 3.454], [4.559, 5.348, 0.288]]}}, "run_times": ["melt and quench on the learned potential PET-MAD-S 1.6, 6 runs (99 to 102 atoms): 8,058 to 12,116 s each on 4 vCPUs (AMD EPYC).", "r²SCAN+rVV10 relaxation in VASP, 6 runs (99 to 102 atoms): 563 to 4,730 s each on 16 vCPUs (AMD EPYC, Intel Xeon).", "r²SCAN response to a field in VASP, 4 runs (99 to 102 atoms): 2,339 to 3,613 s each on 16 vCPUs (AMD EPYC, Intel Xeon).", "r²SCAN+rVV10 force constants in VASP, 4 runs (99 to 102 atoms): 1,072 to 2,359 s each on 16 vCPUs (AMD EPYC, Intel Xeon).", "r²SCAN+rVV10 elastic constants in VASP, 6 runs (99 to 102 atoms): 1,625 to 3,120 s each on 16 vCPUs (AMD EPYC, Intel Xeon).", "HSE06 levels in VASP, 4 runs (99 to 102 atoms): 391 to 608 s each on 16 vCPUs (AMD EPYC, Intel Xeon).", "r²SCAN optical spectrum in VASP, 4 runs (99 to 102 atoms): 1,141 to 1,462 s each on 16 vCPUs (AMD EPYC, Intel Xeon)."]}